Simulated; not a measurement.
{"formula": "La3ON2", "space_group": "Immm", "property": "Bader charges", "method": {"name": "r²SCAN, with Bader's analysis of the density", "program": "our DFT code", "known_error": "In our tests on over 100 crystals, our DFT code's and VASP's mean charges of an element differed by 0.01 e in the median, and by about 0.3 e at most, in perchlorates, where our DFT code's match a calculation with all the electrons."}, "notes": ["A Bader charge is not an oxidation state: in a salt it's usually smaller, and in an alloy it also counts how the atoms share the space.", "Our own script averages the atoms' charges, and gives any maximum of the density on a bond between two like atoms of a non-metal or metalloid to those atoms.", "Electrons between the atoms, as in an electride, count as an atom's unless the density has a maximum there."], "structure": {"cell": {"a": 3.707, "b": 5.253, "c": 11.127}, "sites": [["La", "2a", 0, 0, 0], ["La", "4i", 0, 0, 0.33], ["O", "2d", 0.5, 0, 0.5], ["N", "4j", 0.5, 0, 0.1683]], "relaxed_in": "r²SCAN", "starting_structure": "a calculated one from the Alexandria database"}, "values": {"mean_charges_e": {"La": 1.72, "O": -1.46, "N": -1.85}, "mean_basin_volumes_Å3": {"La": 20.3, "O": 14.5, "N": 16.5}}, "ground_state": {"method": "r²SCAN", "program": "our DFT code", "energy_above_hull_meV_per_atom": 0, "magnetic_order": "none"}, "run_times": {"this_property": ["Our DFT code, r²SCAN single point with Bader charges (6 atoms, 960 k-points): 21 s on 4 vCPUs (AMD EPYC)."]}}